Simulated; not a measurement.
{"formula": "SnTa(PO4)3", "space_group": "R3c", "property": "second-order optical susceptibility", "method": {"name": "r²SCAN perturbation theory to third order, for the electrons at low frequency with the ions held", "program": "The DFT code, with our own scripts for the figures over directions", "known_error": "In our tests on 17 crystals with gaps over 1.5 eV in r²SCAN, a main entry was typically 15% from the one measured with infrared light and at worst 3 times it, in NaNO₂, and small entries were far rougher."}, "notes": ["The response has local fields but no excitons, and keeps r²SCAN's own gap, which is about 4.4 eV on its k-mesh, though a mesh can miss the band edges.", "d is half of χ⁽²⁾, in Voigt's notation with x along a and z along c. Symmetry, and Kleinman's at low frequency, gives the entries that aren't listed, and all change sign in the inverted crystal.", "A powder's d is Kurtz and Perry's root mean square over orientations, which ignores phase matching. The largest d is a size, without its sign.", "Where a cation has a lone pair, as Pb, Bi and Sn can, r²SCAN can greatly overstate the polar distortion, as it did in PbTiO₃ and Sn₂P₂S₆.", "The values leave out spin–orbit coupling.", "The remaining notes are on the crystal's structure and ground state.", "In a wide-gap oxide of Ti, V, Nb, Ta, Mo or W, the gap in r²SCAN is typically 0 to 15% below the measured edge of absorption, by our tests."], "caution": "Some of these results are doubtful; see the notes after them.", "values": {"powder_d_pm_per_V": 1.21, "largest_d_with_pump_and_harmonic_polarised_alike_pm_per_V": 1.84, "light_polarised_for_that_d": "along c", "d_pm_per_V": {"d33": -1.84, "d22": 1.2, "d31": 0.72}, "refractive_indices_for_light_polarised": {"across c": 1.696, "along c": 1.674}, "miller_ratio_pm_per_V": 0.191}, "structure": {"cell": {"a": 8.667, "c": 22.494}, "sites": [["Sn", "6a", 0, 0, -0.0002], ["Ta", "6a", 0, 0, 0.212], ["P", "18b", 0.002, 0.2861, 0.1046], ["O", "18b", 0.0377, 0.2012, 0.7609], ["O", "18b", 0.0401, 0.2094, 0.0498], ["O", "18b", 0.1566, 0.4716, 0.1138], ["O", "18b", 0.1674, 0.4683, 0.826]], "relaxed_in": "r²SCAN", "starting_structure": "a calculated one from the Materials Project"}, "ground_state": {"method": "r²SCAN", "program": "dft", "energy_above_hull_meV_per_atom": 0, "magnetic_order": "none"}, "notes_on_the_results": {"notes": ["Miller's ratio is the powder's d over the cube of the mean linear susceptibility. The run bounds its own numerical error at 0.01 pm/V in an entry of d.", "A vibration at Γ is imaginary, at 48i cm⁻¹, so in r²SCAN the crystal would distort, unless zero-point motion or heat holds it. The values are for the structure as it stands."]}, "run_times": {"this_property": ["r²SCAN DFPT Raman tensors and χ⁽²⁾ with their ground state (34 atoms, 2×2×2 k-mesh, further k-points of its own for the field's response): 85 s on 16 vCPUs (Intel Xeon)."]}}